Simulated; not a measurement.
{"formula": "SrRuSn4", "space_group": "I4/mcm", "property": "Mössbauer parameters", "of": {"nucleus": "99Ru"}, "method": {"name": "r²SCAN", "program": "dft", "known_error": "In our tests its isomer shifts missed 11 measured ones by 0.06 mm/s on average, of a range of 1.9."}, "notes": ["The parameters are for atoms at rest. Velocities are for the γ ray of 89.4 keV. The coupling is eQVzz, for the excited level's tabulated quadrupole moment Q of +231 mb (Stone, IAEA, INDC(NDS)-0833, 2021).", "The isomer shift is against Ru metal, from the density at the nucleus by a straight line that is fitted to the measured shifts of 11 sites. Four of those are complex ions, which we calculated in salts of our own choice. We haven't compared this nucleus's calculated couplings with measured ones.", "Spin–orbit coupling is left out, which can move the gradients at and beside Sn. In our tests it moved some heavy elements' by next to nothing, and Bi's in Bi₂Se₃ by over half."], "structure": {"cell": {"a": 6.771, "c": 14.008}, "sites": [["Sr", "4c", 0, 0, 0], ["Ru", "4a", 0, 0, 0.25], ["Sn", "16l", 0.1584, 0.6584, 0.1652]], "relaxed_in": "r²SCAN", "starting_structure": "a guess, made by putting other elements into another crystal's structure, and relaxing or resizing it with learned potentials"}, "values": {"sites": {"Ru": {"isomer_shift_mm_per_s": -0.62, "quadrupole_coupling_mm_per_s": 0.03, "Vzz_1e21_V_per_m2": 0.43, "asymmetry": 0, "Vzz_axis": "along c"}}}, "ground_state": {"method": "r²SCAN", "program": "dft", "energy_above_hull_meV_per_atom": 81, "magnetic_order": "none"}, "notes_on_the_results": {"notes": ["By Löwdin's projections, Ru's d orbitals hold 7.61 electrons, and dxy + dx²−y² − (dxz + dyz)/2 − dz² is −0.27, with z along the axis of Vzz. These counts move charge from anions to cations, so they compare only between sites with like neighbours, and to about 0.03 electron. A positive imbalance makes Vzz more positive, but uneven p orbitals, which aren't counted, often outweigh it."]}, "run_times": {"this_property": ["r²SCAN single point with electric field gradients (12 atoms, 600 k-points): 17 s on 16 vCPUs (Intel Xeon).", "r²SCAN single point with electric field gradients (12 atoms, 288 k-points): 20 s on 4 vCPUs (AMD EPYC).", "r²SCAN single point (12 atoms, 288 k-points): 30 s on 4 vCPUs (AMD EPYC).", "Together these used 7.9 vCPU-minutes."]}}